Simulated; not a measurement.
{"formula": "BaPd2As2", "space_group": "I4/mmm", "property": "the elastic constants, and the bulk, shear and Young's moduli, in a hybrid", "method": {"name": "small strains in a hybrid, starting from the crystal as relaxed in r²SCANh", "program": "dft", "run_in": "r²SCANh", "as_run": ["There are no elastic constants in r²SCANh. A strained cell's energy doesn't fit a stress that is linear in the strain, as happens near an instability. That was in r²SCAN at r²SCANh's lattice, where the cells are first relaxed, so none was run in r²SCANh."], "in_general": "The crystal is strained slightly along each independent direction, in the hybrid that relaxed it and its own magnetic order. Each cell's atoms are relaxed on a coarse k-mesh, and r²SCAN's change of stress on a fine one corrects for that, except in a magnetic or correlated insulator, or where a strain nearly closes r²SCAN's gap. The moduli are Hill's means at 0 K. The DFT code relaxes the crystal and each strained cell's atoms, and gives the stresses. Our own scripts combine them and fit the constants."}, "values": {"bulk_modulus_in_GPa": null, "shear_modulus_in_GPa": null, "Young's_modulus_in_GPa": null}, "structure": {"cell": {"a": 4.497, "c": 10.381}, "sites": [["Ba", "2a", 0, 0, 0], ["Pd", "4d", 0, 0.5, 0.25], ["As", "4e", 0, 0, 0.373]], "relaxed_in": "r²SCANh", "starting_structure": "a calculated one from the Materials Project"}, "notes_on_the_results": {"notes": ["There are no elastic constants in r²SCANh. A strained cell's energy doesn't fit a stress that is linear in the strain, as happens near an instability. That was in r²SCAN at r²SCANh's lattice, where the cells are first relaxed, so none was run in r²SCANh."]}, "run_times": {"this_calculation": ["r²SCAN relaxation in a fixed cell for the elastic constants, 5 runs (5 atoms, 15×15×15 k-mesh): from 22 s (4 steps) to 3.2 min (9 steps) on 16 vCPUs (AMD EPYC), summing to 7.0 min."]}}